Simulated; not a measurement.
{"formula": "BaTiSi3O9", "space_group": "P-6c2", "property": "Seebeck coefficient against doping and temperature", "of": {"carriers": "holes"}, "method": {"name": "Boltzmann equation at a constant relaxation time, on r²SCAN's bands with spin–orbit coupling", "program": "The DFT code and BoltzTraP2 26.3.1", "known_error": "In our only tests with gaps over 1 eV in r²SCAN, on three oxides and TiCoSb, whose gaps reach 2.2 eV, it fell short of all 14 measured coefficients, typically by a third. Our checks add no k-points between the lines that a note describes, so a value can occasionally be off by several times what they show, above all where many bands cross near an edge, as in a supercell."}, "notes": ["Each mass is that of one parabolic band with as many holes and the same conductivity or Seebeck coefficient.", "The values without an axis are for grains of all orientations side by side.", "While one sign of carrier conducts, the coefficient depends on how the relaxation time changes with energy, and not on its length. The second set of values has scattering in proportion to the density of states, which in doped crystals missed measurements by more, nearly always falling short, and sometimes had the wrong sign.", "Doping only moves the Fermi level in the static crystal's bands, which is crude at 10²¹ per cm³. Phonon drag and polarons are left out, and whether the crystal can be so doped or so heated isn't calculated.", "The remaining notes are on the crystal's structure and ground state.", "In a wide-gap oxide of Ti, V, Nb, Ta, Mo or W, the gap in r²SCAN is typically 0 to 15% below the measured edge of absorption, by our tests."], "caution": "Some of these results are doubtful; see the notes after them.", "values": {"net_doping_per_cm3": [1e+18, 1e+19, 1e+20, 1e+21], "seebeck_coefficient_microvolt_per_K": {"300 K": [698, 500, 301, 108], "600 K": [762, 564, 366, 172], "900 K": [799, 601, 402, 206]}, "seebeck_coefficient_with_scattering_by_density_of_states_microvolt_per_K": {"300 K": [695, 496, 297, 95], "600 K": [739, 540, 341, 140], "900 K": [768, 570, 371, 172]}, "seebeck_coefficient_by_axis_microvolt_per_K": {"a": {"300 K": [686, 488, 289, 93], "600 K": [742, 544, 345, 150], "900 K": [778, 580, 381, 185]}, "c": {"300 K": [702, 504, 306, 113], "600 K": [768, 570, 372, 178], "900 K": [804, 606, 408, 211]}}, "conductivity_over_relaxation_time_1e18_per_ohm_m_s": {"300 K": [0.01, 0.1, 1.0, 9.6], "600 K": [0.0091, 0.091, 0.91, 8.6], "900 K": [0.0079, 0.079, 0.79, 7.5]}, "conductivity_over_relaxation_time_by_axis_1e18_per_ohm_m_s": {"a": {"300 K": [0.0039, 0.039, 0.38, 3.3], "600 K": [0.0031, 0.031, 0.3, 2.7], "900 K": [0.0024, 0.024, 0.24, 2.1]}, "c": {"300 K": [0.023, 0.23, 2.3, 22], "600 K": [0.021, 0.21, 2.1, 21], "900 K": [0.019, 0.19, 1.9, 18]}}, "fermi_level_below_the_valence_band_top_eV": {"300 K": [-0.16, -0.1, -0.04, 0.05], "600 K": [-0.36, -0.24, -0.12, 0.02], "900 K": [-0.58, -0.4, -0.22, -0.02]}, "conductivity_mass_in_electron_masses": {"300 K": [2.8, 2.8, 2.8, 2.9], "600 K": [3.1, 3.1, 3.1, 3.3], "900 K": [3.6, 3.6, 3.6, 3.8]}, "seebeck_mass_in_electron_masses": {"300 K": [4.9, 4.9, 4.8, 4.0], "600 K": [4.0, 4.0, 4.0, 3.7], "900 K": [3.6, 3.6, 3.5, 3.4]}, "highest_power_factor_over_relaxation_time_1e10_W_per_m_K2_s": {"300 K": 13, "600 K": 25, "900 K": 32}, "doping_at_that_power_factor_per_cm3": {"300 K": 4e+20, "600 K": 1e+21, "900 K": 1e+21}, "seebeck_coefficient_at_that_power_factor_microvolt_per_K": {"300 K": 173, "600 K": 172, "900 K": 206}, "gap_of_these_bands_eV": 3.69}, "structure": {"cell": {"a": 6.653, "c": 9.797}, "sites": [["Ba", "2a", 0, 0, 0], ["Ti", "2c", "1/3", "2/3", 0], ["Si", "6k", 0.448, 0.0443, 0.25], ["O", "6k", 0.4123, 0.2722, 0.25], ["O", "12l", 0.0969, 0.4211, 0.1131]], "relaxed_in": "r²SCAN", "starting_structure": "a measured one from the Crystallography Open Database"}, "ground_state": {"method": "r²SCAN", "program": "dft", "energy_above_hull_meV_per_atom": 0, "magnetic_order": "none"}, "notes_on_the_results": {"notes": ["The bands have a gap of 3.69 eV, against a gap of 3.69 eV without spin–orbit coupling.", "Within 0.3 eV of their top, the valence bands have maxima at K (one valley, with one spin), at M (one valley, with one spin), at K (2 valleys, 0.10 eV lower), at Γ (one valley, shared by 3 bands of one spin, 0.21 eV lower) and further off at other points. Valleys with a barrier of under 15 meV between them count as one. Where the coupling parts the spins, a valley that is named for a point may lie beside it. Where two bands cross, the interpolation can make the crossing look like a valley.", "The sums count the calculated bands' states within 1.2 eV of the band edges, with BoltzTraP2's limit on the Fermi function's argument (fd._FD_XMAX) set to 60. For the second set, our script finds the mean squared velocity at each energy in bins of 0.005 meV, on up to eight randomly shifted k-meshes.", "BoltzTraP2 interpolated the bands from 171 k-points that symmetry leaves distinct, and misses further points near the edges by about 1 meV. The crystal's lattice planes lie up to 9.8 Å apart, so each k-point near a band edge was put on a line of 16 across the zone, at right angles to those planes. As a check, the sums were repeated with lines of half as many, and with a Fourier series that is smoother from one line to the next, each time with other random shifts. That changes the given tables of Seebeck coefficients and conductivities by 5% or less, with a coefficient's size taken as at least 86 μV/K and at most 500.", "The highest power factor is sought among the dopings of 10¹⁷ to 10²¹ per cm³ that give the coefficient the carriers' own sign, and leave the Fermi level within 0.5 eV of the gap. At 600 and 900 K it is still rising at one of those limits."]}, "run_times": {"this_property": ["r²SCAN+SOC single point with band energies, 3 runs (28 atoms, 48 k-points): from 46 s (bands at 21 k-points) to 3.6 min (bands at 94 k-points) on 16 vCPUs, summing to 6.1 min.", "BoltzTraP2, band interpolation and Boltzmann transport, 3 runs (28 atoms, 34 bands): from 59 s (95 irreducible k-points) to 65 s (171 irreducible k-points) on 4 vCPUs (Intel Xeon), summing to 3.1 min.", "BoltzTraP2, band interpolation and search for valleys (28 atoms, 34 bands, 83 irreducible k-points): 2 s on 4 vCPUs (AMD EPYC).", "Together these used 1.8 vCPU-hours."]}}